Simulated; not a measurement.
{"formula": "AuAs4", "space_group": "P2_1/c", "property": "plasma frequency and Fermi velocity", "method": {"name": "r²SCAN", "program": "The DFT code and BoltzTraP2 26.3.1", "known_error": "In our tests on 28 metals, its plasma frequencies missed the measured ones by 13% in the median and were mostly too high, most of all in the magnets Fe and FeSn, at 1.7 and 2.6 times the measured."}, "notes": ["BoltzTraP2 interpolated the bands from 708 irreducible k-points. The sums over the Fermi surface are at 300 K, without spin–orbit coupling. The plasma frequency is Drude's, unscreened. All electrons are taken to have one mean free path λ, which isn't calculated. Correlations that make electrons heavier are left out."], "structure": {"cell": {"a": 5.443, "b": 5.472, "c": 7.645, "beta": 97.16}, "sites": [["Au", "2a", 0, 0, 0], ["As", "4e", 0.221, 0.2009, 0.7528], ["As", "4e", 0.3878, 0.6384, 0.0885]], "relaxed_in": "r²SCAN", "starting_structure": "a calculated one, made by putting other elements into a structure from the Materials Project or the Crystallography Open Database and relaxing it with the learned potential PET-OMat"}, "values": {"plasma_frequency_eV": 2.97, "rms_fermi_velocity_1e5_m_per_s": 5.3, "resistivity_times_mean_free_path_1e-16_ohm_m2": 31.7, "lowest_plasma_frequency_eV": 2.58, "highest_plasma_frequency_eV": 3.27, "resistivity_times_mean_free_path_along_best_axis_1e-16_ohm_m2": 25.6, "resistivity_times_mean_free_path_along_worst_axis_1e-16_ohm_m2": 40.3}, "ground_state": {"method": "r²SCAN", "program": "dft", "energy_above_hull_meV_per_atom": 46, "magnetic_order": "none"}, "notes_on_the_results": {"notes": ["The plasma frequency is 3.27 eV at 2° from the normal to the ab plane, 3.03 along b and 2.58 at 2° from a, with a root mean square of 2.97. On their own k-mesh, these sums have 0.27 states per eV and atom at the Fermi level.", "The resistivity times λ is 25.6 × 10⁻¹⁶ Ω m² normal to the ab plane, 32.4 along b and 40.3 along a, with a harmonic mean of 31.7."]}, "run_times": {"this_property": ["r²SCAN single point with band energies, 5 runs (10 atoms, 200 k-points): from 11 s (bands at 104 k-points) to 29 s (bands at 320 k-points) on 16 vCPUs (AMD EPYC), summing to 97 s.", "BoltzTraP2, band interpolation and Boltzmann transport, 3 runs (10 atoms): from 3 s (4 bands, 104 irreducible k-points) to 4 s (5 bands, 708 irreducible k-points) on 4 vCPUs (Intel Xeon), summing to 10 s.", "Together these used 27 vCPU-minutes."]}}